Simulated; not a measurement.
{"formula": "Cu12Sb3AsS16", "space_group": "Amm2", "property": "surface energy and work function", "of": {"face": "(0 1 1)", "terminations": ["Cu6Sb2, with S at 0.65 Å beneath it as cut", "6 S, with 2 S at 0.13 Å beneath it as cut"]}, "method": {"name": "r²SCAN on a slab", "program": "dft", "known_error": "In our r²SCAN tests, work functions were 0.2 eV too low on average and up to 0.7 (37 faces of 16 crystals), and five elements' mean surface energies within 21% of measurement; compounds' are untested."}, "notes": ["The surface stress is rough: in our test on one face of a metal, it went from 0.8 to 1.9 N/m with the mesh and the thickness.", "The cut breaks 6.1 Cu–S (2.28 to 2.30 Å) and 2.0 Sb–S (2.43 Å) bonds per nm², for the two new faces together.", "The slab's two sides differ, so its energy and stress are their means, and any pair of numbers is in the order of the terminations.", "The slab is bare and stoichiometric. A learned potential (PET-OMat) chose its cut and starting positions, from which r²SCAN relaxed it, with its middle held. A reconstruction may have been missed, and no other thickness was tried.", "The values leave out spin–orbit coupling.", "The remaining notes are on the crystal's structure and ground state.", "r²SCAN puts Cu's and Ag's filled d levels too high, so such a compound's gap is typically 0.6 to 1.1 eV too narrow, and can close."], "caution": "Some of these results are doubtful; see the notes after them.", "values": {"mean_surface_energy_J_per_m2": 0.34, "work_function_eV": [4.08, 6.0], "mean_tensile_surface_stress_averaged_over_directions_N_per_m": 0.5, "outer_atoms_move_out_from_slab_middle_A": [{"Cu": -0.56, "Sb": 0.4}, {"S": -0.05}]}, "structure": {"cell": {"a": 15.115, "b": 7.553, "c": 10.681}, "sites": [["Cu", "2a", 0, 0, 0.0002], ["Cu", "2b", 0.5, 0, 0], ["Cu", "4c", 0.2559, 0, 0.4985], ["Cu", "8f", 0.1261, 0.2489, 0.2496], ["Cu", "8f", 0.379, 0.2481, 0.2489], ["Sb", "2a", 0, 0, 0.4998], ["Sb", "4c", 0.2506, 0, 0.9996], ["As", "2b", 0.5, 0, 0.4979], ["S", "4c", 0.1194, 0, 0.8684], ["S", "4c", 0.1332, 0, 0.37], ["S", "4c", 0.3783, 0, 0.3711], ["S", "4c", 0.3809, 0, 0.8673], ["S", "4d", 0, 0.2384, 0.1327], ["S", "4e", 0.5, 0.2515, 0.1215], ["S", "8f", 0.2521, 0.2392, 0.6321]], "relaxed_in": "r²SCAN", "starting_structure": "a calculated one from the Materials Project", "slab": {"atoms": 64, "thickness_A": 12.3, "surface_cell": {"a": 6.54, "b": 15.12, "gamma": 90.0}}}, "ground_state": {"method": "r²SCAN", "program": "dft", "energy_above_hull_meV_per_atom": 19, "magnetic_order": "none"}, "notes_on_the_results": {"notes": ["The atoms of so soft a crystal can stay where the learned potential left them, with forces under the limit, so the outer atoms' moves are unsure.", "Another cut of this face gives 0.33 J/m², as the mean of its two sides."]}, "run_times": {"this_property": ["The learned potential PET-OMat, first guess at the structure, which DFT may not use (32 atoms): 11 s on 4 vCPUs (AMD EPYC).", "The learned potential PET-OMat, screening and relaxations of candidate slabs, 4 runs: from 82 s (at most 112 atoms, 1 face) to 7.5 min (at most 166 atoms, 3 faces) on 16 vCPUs (AMD EPYC), summing to 16 min.", "r²SCAN relaxation in a fixed cell, 5 runs (cell with vacuum): from 56 s (32 atoms, 36 k-points, 5 steps) to 3.3 min (96 atoms, 12 k-points, 6 steps) on 16 vCPUs (AMD EPYC), summing to 9.0 min.", "r²SCAN single point, 8 runs: from 52 s (32 atoms, 81 k-points, cell with vacuum) to 3.5 min (96 atoms, 24 k-points, cell with vacuum) on 16 vCPUs (AMD EPYC), summing to 15 min.", "Together these used 11 vCPU-hours.", "These runs were for 5 cuts of its faces together."]}}